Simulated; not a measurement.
{"material": "amorphous C₇₉B₁₂H₉ at 2.801 g/cm³", "family": "covalent amorphous films", "design": {"base": "C", "second": "H", "second_percent": 9, "third": "B", "third_percent": 12, "fourth": null, "fourth_percent": 0, "packing": 89}, "nominal_atomic_percent": {"B": 12.0, "C": 79.0, "H": 9.0}, "method": "One cell of this glass, which learned potentials quenched from the melt and DFT then relaxed. One cell's values scatter about the glass's. Springs hindered gas molecules from forming while it was hot, and where there is Si they also hinder any O from bonding to C or H. The density is an input. So fast a quench leaves far more dangling bonds than a real film has, and the composition may really crystallise or unmix. VASP then calculated the cells in r²SCAN+rVV10 at one k-point, without spin. A cell counts as relaxed if no force is over 0.15 eV/Å. A learned potential proposes how the ions follow a strain or a field, and directions in which it slides are pinned. That can leave one cell's modulus a fifth too high. The moduli are Voigt's averages, an upper bound. Neighbours are counted within 0.4 Å of the sum of their covalent radii but not across four-membered rings, and their means are over the atoms other than hydrogen. The mean bond length averages each kind of bond's median, and leaves out bonds to hydrogen. The formation energy is from the elements' crystals and molecules, whose runs had their own cutoff and k-meshes, with no correction. The electrons' responses are plain r²SCAN's. The spectrum is of independent electrons on a finer mesh, with the empty bands raised by HSE06's shift. The index is at 633 nm, from ε∞ in a finite field, with that spectrum's dispersion. A defect's absorption can pull a cell's index below √ε∞.", "check_against_measurements": {"summary": "Against measurements on deposited films, at their measured densities, this method's mean error, and its root-mean-square error in a change, were: Young's modulus 15% high and 31% (9 cases, and 4 with no value); index 31% high and 76% (10 cases, and 7 with no value); dielectric constant κ 4% low and 23% (13 cases, and 1 with no value). Over amorphous materials of all sorts, they were 1% high and 2% for 50 bond lengths, and 1% high and 13% for 53 coordination numbers. The index did no better than predicting no change. No formation energy or thermal conductivity was compared.", "properties": {"Young's modulus": {"bar": "missed, with an error in a change of 31%, against a bar of 22% and 143% for predicting no change", "least_change_taken_as_resolved": "37%"}, "dielectric constant κ": {"bar": "missed, with an error in a change of 23%, against a bar of 15% and 40% for predicting no change", "least_change_taken_as_resolved": "27%"}, "mean bond length": {"bar": "missed, with an error in a change of 2.7% among films, against a bar of 2% and 22% for predicting no change", "least_change_taken_as_resolved": "4%"}, "mean coordination number": {"bar": "missed, with an error in a change of 13% (15% among films), against a bar of 10% and 69% for predicting no change", "least_change_taken_as_resolved": "17%"}}, "failed": {"refractive index": "an error in a change of 76%, against a bar of 3.5% and 18% for predicting no change"}}, "atoms_in_the_cell": {"B": 13, "C": 83, "H": 9}, "density_g_per_cm3": 2.801, "youngs_modulus_gpa": 532.196, "mean_coordination": 3.74, "mean_bond_length_angstrom": 1.552, "formation_energy_ev_per_atom": 0.49, "pressure_gpa": 2.879, "bulk_modulus_gpa": 276.694, "shear_modulus_gpa": 225.616, "failures": [], "structure_from_the_learned_potential": {"cubic_cell_side_angstrom": 8.792, "positions_angstrom": {"B": [[5.724, 1.363, 1.937], [0.084, 8.532, 8.235], [3.181, 3.068, 8.192], [4.427, 0.373, 6.317], [3.373, 0.605, 3.385], [6.148, 7.179, 2.376], [6.082, 0.428, 7.039], [8.626, 6.011, 7.142], [4.485, 0.944, 0.785], [8.431, 3.375, 2.766], [5.45, 5.108, 4.639], [7.157, 0.259, 1.75], [0.694, 0.927, 6.426]], "C": [[4.517, 0.934, 4.509], [6.971, 1.384, 8.024], [4.488, 0.394, 2.193], [3.201, 1.805, 0.514], [8.662, 5.245, 4.742], [4.176, 7.574, 6.099], [2.664, 8.015, 3.657], [1.73, 7.406, 2.686], [8.577, 6.428, 5.628], [2.235, 0.72, 0.132], [3.983, 6.185, 0.983], [6.181, 6.516, 4.766], [7.0, 0.286, 4.814], [8.569, 8.555, 6.444], [1.875, 7.989, 5.127], [2.963, 2.618, 6.622], [2.839, 2.539, 1.788], [7.15, 6.844, 3.587], [2.577, 5.28, 1.23], [8.052, 5.58, 3.374], [7.136, 8.38, 6.181], [0.112, 5.034, 1.011], [5.622, 0.0, 4.259], [6.04, 4.53, 2.321], [4.358, 4.356, 7.99], [7.004, 6.048, 7.186], [5.827, 6.478, 8.02], [2.313, 5.698, 6.717], [7.19, 1.81, 4.894], [4.861, 8.46, 0.037], [8.019, 8.174, 4.023], [1.195, 4.488, 4.573], [1.483, 3.253, 6.851], [7.666, 3.818, 7.907], [6.135, 2.652, 4.644], [8.285, 2.925, 1.254], [4.456, 6.71, 7.316], [1.526, 3.528, 8.369], [5.013, 7.46, 4.733], [2.713, 6.873, 5.731], [4.121, 4.952, 5.518], [0.325, 7.741, 5.196], [3.25, 3.654, 5.491], [0.274, 2.376, 6.541], [3.889, 7.017, 3.764], [6.102, 7.931, 8.54], [1.394, 4.951, 0.181], [6.247, 4.68, 1.013], [7.661, 4.234, 0.55], [1.302, 7.436, 8.296], [1.778, 5.898, 2.469], [5.158, 5.333, 0.193], [2.925, 2.035, 3.055], [7.181, 4.281, 3.188], [0.316, 5.493, 2.268], [1.896, 4.351, 5.898], [3.117, 1.188, 6.274], [7.072, 6.836, 5.92], [4.608, 6.452, 2.468], [7.427, 4.639, 6.863], [3.556, 4.304, 3.164], [8.375, 2.769, 5.257], [3.839, 5.379, 6.978], [2.013, 0.498, 5.846], [7.736, 4.18, 5.445], [6.568, 4.036, 4.556], [0.558, 3.124, 4.079], [0.608, 7.948, 2.188], [2.342, 5.18, 3.719], [0.922, 1.034, 8.79], [3.211, 3.968, 1.772], [8.462, 0.126, 2.739], [8.148, 2.445, 7.746], [4.888, 5.078, 3.082], [2.468, 8.073, 8.61], [1.261, 6.0, 7.839], [3.221, 5.982, 4.645], [7.322, 0.02, 0.074], [0.443, 2.446, 0.11], [5.751, 8.752, 2.719], [4.817, 2.273, 4.374], [3.808, 7.397, 8.652], [3.581, 3.074, 4.03]], "H": [[5.844, 2.456, 2.334], [6.247, 1.962, 8.599], [7.483, 2.182, 1.285], [6.723, 6.921, 1.371], [0.137, 1.062, 3.03], [4.143, 3.859, 1.228], [1.301, 2.348, 3.95], [5.132, 3.789, 7.462], [0.127, 7.343, 1.445]]}}, "structure_relaxed_by_dft": {"cubic_cell_side_angstrom": 8.792, "positions_angstrom": {"B": [[5.703, 1.268, 1.96], [0.097, 8.548, 8.303], [3.565, 2.926, 7.917], [4.511, 0.216, 6.464], [3.339, 0.546, 3.17], [6.049, 7.168, 2.518], [6.161, 0.53, 6.954], [8.634, 6.166, 7.19], [4.603, 1.086, 0.681], [8.472, 3.394, 2.792], [5.458, 5.127, 4.642], [7.289, 0.507, 1.728], [0.845, 0.971, 6.584]], "C": [[4.383, 0.959, 4.396], [6.932, 1.357, 8.03], [4.491, 0.166, 1.985], [3.263, 1.855, 0.329], [8.65, 5.259, 4.801], [4.164, 7.537, 6.17], [2.645, 7.985, 3.611], [1.688, 7.358, 2.674], [8.584, 6.481, 5.643], [2.306, 0.742, 8.786], [3.924, 6.135, 0.993], [6.162, 6.539, 4.773], [6.974, 0.293, 4.806], [8.65, 8.635, 6.364], [1.889, 8.05, 5.059], [3.53, 2.561, 6.333], [2.838, 2.561, 1.656], [7.189, 6.847, 3.555], [2.551, 5.262, 1.234], [8.047, 5.564, 3.407], [7.17, 8.423, 6.183], [0.063, 5.021, 1.029], [5.533, 0.003, 4.279], [6.031, 4.498, 2.352], [4.405, 4.331, 7.945], [7.02, 6.08, 7.213], [5.826, 6.432, 8.092], [2.288, 5.732, 6.768], [7.176, 1.813, 4.904], [4.818, 8.356, 0.444], [8.004, 8.208, 3.993], [1.225, 4.462, 4.641], [1.181, 3.517, 6.984], [7.561, 3.799, 7.924], [6.158, 2.648, 4.604], [8.268, 2.89, 1.289], [4.473, 6.703, 7.391], [1.259, 3.603, 8.348], [4.981, 7.472, 4.762], [2.718, 6.895, 5.76], [4.086, 4.965, 5.506], [0.339, 7.796, 5.17], [3.608, 3.522, 5.355], [0.263, 2.41, 6.566], [3.86, 7.003, 3.782], [6.184, 7.707, 0.217], [1.358, 4.974, 0.21], [6.215, 4.625, 1.046], [7.607, 4.196, 0.573], [1.285, 7.474, 8.363], [1.745, 5.85, 2.486], [5.138, 5.271, 0.205], [2.856, 2.005, 2.893], [7.187, 4.27, 3.219], [0.298, 5.438, 2.3], [1.68, 4.492, 6.08], [3.442, 1.173, 5.761], [7.073, 6.879, 5.929], [4.594, 6.404, 2.499], [7.375, 4.627, 6.891], [3.533, 4.294, 3.114], [8.366, 2.77, 5.291], [3.831, 5.364, 6.99], [2.146, 0.534, 5.784], [7.718, 4.182, 5.49], [6.554, 4.043, 4.591], [0.569, 3.11, 4.138], [0.576, 7.926, 2.195], [2.33, 5.153, 3.743], [0.966, 1.074, 8.628], [3.213, 3.983, 1.71], [8.503, 0.188, 2.753], [8.074, 2.419, 7.76], [4.867, 5.048, 3.103], [2.495, 8.104, 8.603], [1.241, 6.053, 7.904], [3.194, 5.976, 4.658], [7.352, 0.034, 0.13], [0.371, 2.443, 0.101], [5.7, 8.675, 2.739], [4.898, 2.27, 3.997], [3.794, 7.362, 8.75], [3.618, 3.052, 3.873]], "H": [[5.325, 2.25, 2.749], [6.222, 1.939, 8.634], [7.439, 2.145, 1.373], [6.592, 7.086, 1.122], [0.257, 1.074, 3.08], [4.159, 3.902, 1.2], [1.314, 2.323, 4.032], [5.252, 3.923, 7.359], [0.007, 7.294, 1.534]]}}, "run_times": ["melt and quenches on learned NEPs in LAMMPS, and an anneal on PET-MAD-S 1.6, 6 runs (104 to 106 atoms): 3,708 to 6,597 s each on 4 vCPUs (AMD EPYC, Intel Xeon).", "r²SCAN+rVV10 relaxation in VASP, 6 runs (104 to 106 atoms): 265 to 640 s each on 16 vCPUs (AMD EPYC).", "r²SCAN response to a field in VASP, with no result, 3 runs: 47 to 2,070 s each on 16 vCPUs (AMD EPYC, Intel Xeon).", "r²SCAN+rVV10 elastic constants in VASP, 6 runs (104 to 106 atoms): 656 to 1,146 s each on 16 vCPUs (AMD EPYC).", "HSE06 levels in VASP, 4 runs (105 to 106 atoms): 40 to 67 s each on 16 vCPUs (AMD EPYC, Intel Xeon).", "r²SCAN optical spectrum in VASP, 4 runs (105 to 106 atoms): 176 to 325 s each on 16 vCPUs (AMD EPYC, Intel Xeon).", "r²SCAN response to a field in VASP (105 atoms): 1,116 s on 16 vCPUs (Intel Xeon).", "r²SCAN+rVV10 force constants in VASP (105 atoms): 445 s on 16 vCPUs (AMD EPYC)."]}